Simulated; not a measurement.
{"layers_of": "Cp", "formula": "C5H5", "series": "Only the coverage changes.", "abbreviations": {"Cp": "cyclopentadienyl, C5H5"}, "face": "CsCl-type RuSi(110)", "about": "Part of a network of reactions for the thermal atomic layer deposition of RuSi on itself. The slab was cut from the crystal at rev-vdW-DF2's lattice (a = 2.931 Å), and is 6.3 Å thick, with its lowest 50% of atoms held and Ru and Si outermost. In rev-vdW-DF2 it had the lowest surface energy of 8 endings of 5 low-index faces that aren't polar, each in its smallest cell, at chemical potentials midway between those of the film's equilibria with its two neighbouring solids. In rev-vdW-DF2's tests of this slab with Cl, CO and an adatom, a finer k-mesh than the energies' moved an energy of adsorption by up to 0.03 eV (1.5%), a wider cell (where the site was the same) by 0.02 eV (1.1%), and more held layers by 0.04 eV (2.2%), where the percentages are of those energies' mean size. The film is taken to be this form of the crystal, though it may grow in another, or be amorphous.", "method": "Plane-wave PAW DFT in our DFT code. rev-vdW-DF2 made the structures and vibrations, from starts that learned potentials proposed, and r²SCAN+rVV10, optB88-vdW and RPBE are single points on those structures. optB88-vdW is close kin to rev-vdW-DF2, so their agreement shows little. RPBE has no dispersion, so it binds large fragments too weakly, to the slab and to each other. A star marks what is adsorbed. Energies are electronic, with no zero-point energy unless they say so. PET-MAD ran with D3 dispersion. The slab is Ru56Si56, with its lowest 56 atoms held, in a cell of 1.70 nm² by 25 Å, with a dipole correction. Its k-mesh is 2×2 shifted for structures and 3×3 for energies, which are extrapolated from a Gaussian smearing of 0.2 eV. Each energy had a search for lower electronic states. rev-vdW-DF2's also tested for a magnet, and the other methods have spin only where it found one. Each layer is the lowest that was found with every copy whole and touching the slab, and with no atom of the slab over about 1.8 Å from its site. It has to repeat with the cell, so an order that doesn't fit is missed. Copies may not come within bonding distance, of about 1.25 single bonds, except by metal, Si or B atoms, or as bare P. Nothing here tests a layer against breaking up, or against a compound of the film. The cell holds only a few copies, and some counts can't pack evenly in it. So where the binding jumps, and by how much, depends on the cell as well as on the ligand. ", "known_errors": ["Against 9 binding energies of H, O and small molecules on Ru, Rh and Ir, derived from measurements, the mean absolute error was 0.33 eV (29% of the mean size) in rev-vdW-DF2, 0.49 (43%) in r²SCAN+rVV10, 0.33 (29%) in optB88-vdW and 0.29 (25%) in RPBE. In rev-vdW-DF2, all of them were too strong. RPBE's error is mostly that of NH₃ and two alkanes, which it binds too weakly or not at all. In rev-vdW-DF2, 7 differences between them of over 0.2 eV (0.61 on average) were 25% off, and 100% had the right sign. So rev-vdW-DF2 missed our pass mark (0.2 eV and 25%, with differences under 50% off and 85% right in sign). Trends between faces are barely tested. No measured case had a halogen, a precursor or a large ligand, or was on Mo or a compound.", "Against the 7 densest layers seen in vacuum on Ru and Rh, the mean absolute error was 0.10 of a layer (17% of the mean size) in rev-vdW-DF2, 0.14 (23%) in r²SCAN+rVV10, 0.10 (17%) in optB88-vdW and 0.08 (14%) in RPBE. Ours end where one more molecule binds by under 30 kT, partly at assumed temperatures, and Cl's and Br's were 56% and 31% too dense in rev-vdW-DF2, though slow sticking may limit the measured ones. Against 2 measured falls of binding with coverage on Ru, the mean absolute error was 0.18 eV (41% of the mean size) in rev-vdW-DF2, 0.15 (34%) in r²SCAN+rVV10, 0.18 (40%) in optB88-vdW and 0.07 (16%) in RPBE. So rev-vdW-DF2 met our pass mark (20% in the layers, and 0.2 eV and 50% in the falls). No measured case was of a large ligand, or on Mo or a compound.", "For 42 random fragments and faces, a search twice as long from another seed differed by 0.010 eV a copy on average over 216 counts (4% of their mean change with coverage), and 0.24 at worst, where no atom of the slab had moved by over 0.8 Å. Where one had, it was 0.037 eV a copy on average over 69 counts (11% of their mean change with coverage), and 0.23 at worst.", "In 54 random cases with no spin in the narrower cells, VASP's r²SCAN+rVV10 gave the changes in a copy's mean energy with coverage within 0.011 eV of this program's on average (2.4% of their mean size), and 0.05 eV at worst."], "search": "At each count the learned potential PET-MAD began 80 to 128 relaxations, of ordered and random arrangements and of changes to the lowest. Another learned potential also ranked the lowest, with short anneals. DFT relaxed up to 4 of each count, and a lower one may exist.", "reaction": "5 CH4(g) → (Cp)* + 7.5 H2(g)", "how_to_read": "A further copy's energy is the mean for those added since the row before. Structures have z from the clean slab's highest atom, and leave out H. Distances between copies leave out H.", "clean_face_in_rev-vdW-DF2": {"sides_Å": [[14.36, 0.0], [-4.79, 11.84]], "repeats_of_its_smallest_cell": 14, "work_function_eV": 5.13, "highest_atoms_Å": "Si 8.38 8.46 -2.10; Si 10.77 5.08 -2.10; Si 13.16 1.69 -2.10; Si 5.98 6.77 -2.10; Si 8.38 3.39 -2.10; Si 10.77 0.00 -2.10; Si 1.20 8.46 -2.10; Si 3.59 5.08 -2.10; Si 5.98 1.69 -2.10; Si 3.59 10.15 -2.10; Si -1.20 6.77 -2.10; Si 1.20 3.39 -2.10; Si 3.59 0.00 -2.10; Si -3.59 10.15 -2.10; Ru 5.98 9.30 -2.20; Ru 8.37 5.92 -2.20; Ru 10.77 2.54 -2.20; Ru 3.59 7.61 -2.20; Ru 5.98 4.23 -2.20; Ru 8.38 0.85 -2.20; Ru -1.20 9.31 -2.20; Ru 1.20 5.92 -2.20; Ru 3.59 2.54 -2.20; Ru 1.20 11.00 -2.20; Ru 10.77 7.61 -2.20; Ru -1.20 4.23 -2.20; Ru 1.19 0.84 -2.20; Ru 8.37 11.00 -2.20; Si 7.18 10.15 0.00; Si 9.57 6.77 0.00; Si 11.97 3.39 0.00; Si 4.79 8.46 0.00; Si 7.18 5.08 0.00; Si 9.57 1.69 0.00; Si 0.00 10.15 0.00; Si 2.39 6.77 0.00; Si 4.79 3.38 0.00; Si 7.18 0.00 0.00; Si -2.39 8.46 0.00; Si 0.00 5.08 0.00; Si 2.39 1.69 0.00; Si 0.00 0.00 0.00; Ru 7.18 7.62 -0.16; Ru 9.57 4.23 -0.16; Ru 11.97 0.85 -0.16; Ru 4.79 5.92 -0.16; Ru 7.18 2.54 -0.16; Ru 4.79 11.00 -0.16; Ru 0.00 7.62 -0.16; Ru 2.40 4.23 -0.17; Ru 4.79 0.85 -0.16; Ru 2.40 9.31 -0.16; Ru -2.39 5.92 -0.16; Ru 0.00 2.54 -0.17; Ru -2.39 11.00 -0.16; Ru 9.57 9.31 -0.16"}, "layers": [{"copies": 1, "per_nm²": 0.6, "each_further_copy_eV": {"rev-vdW-DF2": 5.11, "r²SCAN+rVV10": 5.83, "optB88-vdW": 5.18, "RPBE": 6.88, "range": "1.77 eV, 31% of their mean size (0.72 eV without RPBE)", "signs": "agree"}, "in_rev-vdW-DF2": {"copies_by_their_bonds": {"C to 1 Ru (×4); C to 1 Si": 1}, "bonds_to_the_slab_Å": {"C–Ru": "2.34 to 2.36", "C–Si": "1.95"}, "mean_bader_charge_e": -0.67, "work_function_eV": 4.63, "largest_move_of_a_slab_atom_Å": 0.32, "structure_Å": "C -0.22 8.41 2.17; C 0.21 9.85 2.17; C 1.71 9.78 2.18; C 2.12 8.44 2.16; C 0.92 7.58 2.15"}}, {"copies": 2, "per_nm²": 1.2, "each_further_copy_eV": {"rev-vdW-DF2": 5.05, "r²SCAN+rVV10": 5.77, "optB88-vdW": 5.1, "RPBE": 6.9, "range": "1.85 eV, 32% of their mean size (0.72 eV without RPBE)", "signs": "agree"}, "mean_of_all_copies_eV": {"rev-vdW-DF2": 5.08, "r²SCAN+rVV10": 5.8, "optB88-vdW": 5.14, "RPBE": 6.89}, "in_rev-vdW-DF2": {"copies_by_their_bonds": {"C to 1 Ru (×4); C to 1 Si": 2}, "bonds_to_the_slab_Å": {"C–Ru": "2.33 to 2.35", "C–Si": "1.95"}, "to_the_nearest_other_copy_Å": "3.79", "mean_bader_charge_e": -0.73, "work_function_eV": 4.28, "largest_move_of_a_slab_atom_Å": 0.35, "structure_Å": "C 9.36 5.02 2.18; C 9.81 6.45 2.19; C 11.31 6.36 2.18; C 11.70 5.00 2.15; C 10.49 4.17 2.15; C 2.61 8.52 2.18; C 2.16 7.09 2.19; C 0.66 7.18 2.18; C 0.26 8.53 2.15; C 1.48 9.37 2.15"}}, {"copies": 3, "per_nm²": 1.8, "each_further_copy_eV": {"rev-vdW-DF2": 5.46, "r²SCAN+rVV10": 6.17, "optB88-vdW": 5.54, "RPBE": 7.18, "range": "1.72 eV, 28% of their mean size (0.71 eV without RPBE)", "signs": "agree"}, "mean_of_all_copies_eV": {"rev-vdW-DF2": 5.21, "r²SCAN+rVV10": 5.92, "optB88-vdW": 5.27, "RPBE": 6.99}, "in_rev-vdW-DF2": {"copies_by_their_bonds": {"C to 1 Ru (×4); C to 1 Si": 2, "C to 1 Ru (×2)": 1}, "bonds_to_the_slab_Å": {"C–Ru": "2.28 to 2.35", "C–Si": "1.96"}, "to_the_nearest_other_copy_Å": "3.64 to 4.21", "mean_bader_charge_e": -0.6, "work_function_eV": 4.09, "largest_move_of_a_slab_atom_Å": 0.22, "structure_Å": "C 4.46 6.88 2.06; C 4.96 8.30 1.99; C 6.45 8.18 2.09; C 6.81 6.81 2.16; C 5.57 6.00 2.14; C -0.71 8.21 2.65; C -0.48 6.89 2.19; C -1.80 6.20 2.20; C -2.73 7.16 2.70; C -2.09 8.38 2.93; C 7.49 1.58 2.08; C 6.99 0.16 2.01; C 5.50 0.29 2.09; C 5.14 1.66 2.15; C 6.39 2.46 2.14"}}, {"copies": 4, "per_nm²": 2.4, "each_further_copy_eV": {"rev-vdW-DF2": 5.23, "r²SCAN+rVV10": 5.97, "optB88-vdW": 5.27, "RPBE": 7.55, "range": "2.32 eV, 39% of their mean size (0.74 eV without RPBE)", "signs": "agree"}, "mean_of_all_copies_eV": {"rev-vdW-DF2": 5.21, "r²SCAN+rVV10": 5.94, "optB88-vdW": 5.27, "RPBE": 7.13}, "in_rev-vdW-DF2": {"copies_by_their_bonds": {"C to 1 Ru (×4); C to 1 Si": 4}, "bonds_to_the_slab_Å": {"C–Ru": "2.27 to 2.38", "C–Si": "1.94 to 1.95"}, "to_the_nearest_other_copy_Å": "3.22 to 3.23", "mean_bader_charge_e": -0.81, "work_function_eV": 3.78, "largest_move_of_a_slab_atom_Å": 0.47, "structure_Å": "C -3.01 11.28 2.20; C -2.61 9.93 2.11; C -3.81 9.08 2.10; C -4.95 9.91 2.18; C -4.52 11.35 2.27; C -0.24 3.46 2.16; C 0.15 4.90 2.11; C 1.64 4.89 2.13; C 2.10 3.55 2.15; C 0.92 2.66 2.17; C 7.36 7.00 2.18; C 6.92 5.57 2.27; C 5.41 5.65 2.20; C 5.01 7.00 2.11; C 6.22 7.85 2.10; C 6.24 2.42 2.16; C 5.07 1.51 2.15; C 5.55 0.18 2.13; C 7.05 0.19 2.10; C 7.42 1.64 2.16"}}, {"copies": 5, "per_nm²": 2.9, "each_further_copy_eV": {"rev-vdW-DF2": 5.85, "r²SCAN+rVV10": 6.52, "optB88-vdW": 5.82, "RPBE": 7.67, "range": "1.85 eV, 29% of their mean size (0.70 eV without RPBE)", "signs": "agree"}, "mean_of_all_copies_eV": {"rev-vdW-DF2": 5.34, "r²SCAN+rVV10": 6.05, "optB88-vdW": 5.38, "RPBE": 7.24}, "in_rev-vdW-DF2": {"copies_by_their_bonds": {"C to 1 Ru (×4); C to 1 Si": 4, "C to 1 Ru": 1}, "bonds_to_the_slab_Å": {"C–Ru": "2.24 to 2.38", "C–Si": "1.94 to 1.95"}, "to_the_nearest_other_copy_Å": "3.21 to 3.55", "mean_bader_charge_e": -0.72, "work_function_eV": 3.94, "largest_move_of_a_slab_atom_Å": 0.5, "structure_Å": "C 9.62 1.55 1.92; C 11.11 1.43 2.06; C 11.47 0.07 2.16; C 10.24 -0.75 2.11; C 9.13 0.13 1.99; C -2.96 11.20 2.22; C -2.60 9.84 2.10; C -3.82 9.01 2.09; C -4.94 9.88 2.18; C -4.47 11.31 2.31; C -0.13 3.46 2.20; C 0.29 4.90 2.16; C 1.78 4.84 2.13; C 2.21 3.49 2.14; C 1.01 2.64 2.17; C 7.45 6.77 2.10; C 6.95 5.35 2.09; C 5.45 5.49 2.11; C 5.10 6.86 2.12; C 6.34 7.66 2.11; C 4.96 0.99 2.24; C 5.24 -0.24 2.97; C 6.29 -0.04 3.84; C 6.71 1.33 3.73; C 5.94 1.96 2.78"}}, {"copies": 6, "per_nm²": 3.5, "each_further_copy_eV": {"rev-vdW-DF2": 6.05, "r²SCAN+rVV10": 6.73, "optB88-vdW": 6.0, "RPBE": 8.02, "range": "2.02 eV, 30% of their mean size (0.73 eV without RPBE)", "signs": "agree"}, "mean_of_all_copies_eV": {"rev-vdW-DF2": 5.46, "r²SCAN+rVV10": 6.16, "optB88-vdW": 5.49, "RPBE": 7.37}, "in_rev-vdW-DF2": {"copies_by_their_bonds": {"C to 1 Ru (×4); C to 1 Si": 4, "C to 1 Ru": 2}, "bonds_to_the_slab_Å": {"C–Ru": "2.25 to 2.36", "C–Si": "1.94 to 1.95"}, "to_the_nearest_other_copy_Å": "3.22 to 3.30", "mean_bader_charge_e": -0.66, "work_function_eV": 4.0, "largest_move_of_a_slab_atom_Å": 0.49, "structure_Å": "C 1.84 9.20 2.17; C 2.88 8.97 3.16; C 2.46 8.01 4.06; C 1.14 7.57 3.68; C 0.76 8.28 2.56; C 9.62 1.56 1.93; C 11.11 1.48 2.06; C 11.51 0.14 2.15; C 10.30 -0.71 2.11; C 9.16 0.13 2.01; C -2.98 11.24 2.20; C -2.60 9.88 2.10; C -3.82 9.05 2.09; C -4.94 9.90 2.19; C -4.48 11.34 2.30; C 7.47 6.77 2.11; C 7.01 5.34 2.09; C 5.51 5.44 2.11; C 5.12 6.79 2.11; C 6.34 7.63 2.11; C -0.15 3.42 2.11; C 0.22 4.87 2.02; C 1.72 4.87 2.04; C 2.20 3.54 2.11; C 1.02 2.64 2.14; C 5.03 0.02 3.14; C 4.97 1.16 2.23; C 6.08 2.03 2.66; C 6.73 1.43 3.72; C 6.08 0.18 4.01"}}, {"copies": 7, "per_nm²": 4.1, "each_further_copy_eV": {"rev-vdW-DF2": 6.11, "r²SCAN+rVV10": 6.83, "optB88-vdW": 6.03, "RPBE": 8.1, "range": "2.07 eV, 31% of their mean size (0.80 eV without RPBE)", "signs": "agree"}, "mean_of_all_copies_eV": {"rev-vdW-DF2": 5.55, "r²SCAN+rVV10": 6.26, "optB88-vdW": 5.56, "RPBE": 7.47}, "in_rev-vdW-DF2": {"copies_by_their_bonds": {"C to 1 Ru (×4); C to 1 Si": 4, "C to 1 Ru": 3}, "bonds_to_the_slab_Å": {"C–Ru": "2.25 to 2.40", "C–Si": "1.93 to 1.95"}, "to_the_nearest_other_copy_Å": "3.12 to 3.26", "mean_bader_charge_e": -0.61, "work_function_eV": 4.09, "largest_move_of_a_slab_atom_Å": 0.45, "structure_Å": "C 1.89 9.22 2.16; C 2.93 8.97 3.15; C 2.49 8.01 4.04; C 1.17 7.59 3.66; C 0.80 8.31 2.54; C 9.59 1.54 1.94; C 11.09 1.51 2.05; C 11.53 0.18 2.14; C 10.34 -0.71 2.11; C 9.18 0.10 2.02; C -2.98 11.22 2.18; C -2.66 9.85 2.08; C -3.91 9.06 2.05; C -5.00 9.96 2.15; C -4.48 11.38 2.26; C 9.95 5.60 3.79; C 10.97 6.55 4.14; C 11.99 6.48 3.22; C 11.66 5.47 2.21; C 10.35 4.94 2.64; C 7.45 6.76 2.06; C 6.99 5.33 2.03; C 5.49 5.42 2.07; C 5.10 6.78 2.09; C 6.32 7.61 2.09; C -0.02 3.35 2.15; C 0.35 4.81 2.10; C 1.84 4.82 2.06; C 2.33 3.50 2.09; C 1.17 2.59 2.13; C 5.05 -0.04 3.14; C 4.98 1.10 2.23; C 6.06 2.00 2.69; C 6.71 1.41 3.75; C 6.08 0.15 4.03"}}, {"copies": 8, "per_nm²": 4.7, "each_further_copy_eV": {"rev-vdW-DF2": 8.31, "r²SCAN+rVV10": 9.05, "optB88-vdW": 7.99, "RPBE": 9.93, "range": "1.94 eV, 22% of their mean size (1.06 eV without RPBE)", "signs": "agree"}, "mean_of_all_copies_eV": {"rev-vdW-DF2": 5.89, "r²SCAN+rVV10": 6.61, "optB88-vdW": 5.87, "RPBE": 7.78}, "in_rev-vdW-DF2": {"copies_by_their_bonds": {"C to 1 Ru": 4, "C to 1 Ru (×4); C to 1 Si": 2, "C to 1 Ru (×2); C to 1 Ru and 1 Si": 1, "C to 1 Ru (×2)": 1}, "bonds_to_the_slab_Å": {"C–Ru": "2.26 to 2.50", "C–Si": "1.91 to 2.17"}, "to_the_nearest_other_copy_Å": "3.01 to 3.13", "mean_bader_charge_e": -0.44, "work_function_eV": 4.42, "largest_move_of_a_slab_atom_Å": 0.38, "structure_Å": "C -1.70 12.50 2.78; C -2.44 12.58 3.93; C -3.11 11.31 4.13; C -2.77 10.47 3.11; C -1.87 11.15 2.19; C 12.14 5.18 2.13; C 11.68 3.76 2.17; C 10.20 3.85 2.11; C 9.81 5.20 2.04; C 11.02 6.04 2.05; C 4.71 11.13 2.26; C 4.66 9.90 3.06; C 5.61 9.96 4.04; C 6.33 11.20 3.92; C 5.79 11.92 2.88; C 0.21 3.45 3.13; C -0.38 3.18 4.33; C -0.95 1.85 4.27; C -0.70 1.32 3.03; C 0.08 2.28 2.23; C 8.95 9.30 2.27; C 9.12 8.26 3.23; C 8.02 7.42 3.23; C 7.08 7.87 2.26; C 7.58 9.15 1.76; C 7.34 3.15 3.32; C 6.57 2.75 4.39; C 6.00 1.46 4.10; C 6.43 1.07 2.86; C 7.30 2.11 2.28; C 5.14 5.10 2.01; C 4.57 3.71 1.97; C 3.10 3.91 2.07; C 2.82 5.29 2.14; C 4.09 6.04 2.10; C 0.45 7.71 2.15; C -0.47 8.24 3.10; C 0.12 9.33 3.75; C 1.42 9.51 3.24; C 1.67 8.53 2.25"}}], "denser_layers": "With 9 copies PET-MAD's relaxations left no such layer: two copies came within bonding distance (19 starts); a copy rose out of contact with the slab (13 starts). DFT didn't try that count. So the last row is where the search ended, and a real layer may saturate before or after it.", "whether_the_methods_agree_on_further_copies": {"margin_eV": 0.05, "on_each_member's_sign": {"agree": 8, "disagree": 0}, "on_each_pair's_order": {"agree": 25, "disagree": 1, "too_close_to_tell": 2}}, "run_times": ["a search for a fragment's layers with the learned potential PET-MAD (212 atoms): 8,284 s on 16 vCPUs (AMD EPYC).", "anneals by molecular dynamics, and relaxations with a learned potential, and not DFT, 8 runs (122 to 192 atoms): 123 to 164 s each on one shared H100.", "relaxations with a learned potential, and not DFT, 8 runs (122 to 192 atoms): 1 to 4 s each on one shared H100.", "rev-vdW-DF2 relaxation of a slab in our DFT code, 33 runs (112 to 192 atoms): 51 to 973 s each on 16 vCPUs (AMD EPYC, Intel Xeon).", "rev-vdW-DF2 single point on a slab in our DFT code, with a search for lower electronic states, 10 runs (112 to 192 atoms): 32 to 832 s each on 16 vCPUs (AMD EPYC).", "r²SCAN+rVV10 single point on a slab in our DFT code, with a search for lower electronic states, 9 runs (112 to 192 atoms): 232 to 557 s each on 16 vCPUs (AMD EPYC).", "optB88-vdW single point on a slab in our DFT code, with a search for lower electronic states, 9 runs (112 to 192 atoms): 64 to 167 s each on 16 vCPUs (AMD EPYC, Intel Xeon).", "RPBE single point on a slab in our DFT code, with a search for lower electronic states, 9 runs (112 to 192 atoms): 51 to 143 s each on 16 vCPUs (AMD EPYC)."]}